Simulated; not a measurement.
{"material": "amorphous Al₀.₅Si₀.₅O₁.₂₇N₀.₃₂ on InAlAs₂", "family": "amorphous insulators on silicon, germanium and other cubic channels", "design": {"channel": "InAlAs2", "host": "Al", "guest": "Si", "share": 0.5, "nitrogen": 0.2}, "what": "one cell of amorphous Al₀.₅Si₀.₅O₁.₂₇N₀.₃₂", "formula": "Al24N16O60Si24", "method": "Quenched from the melt with the learned potential PET-MAD, which also gave the vibrations, and relaxed with its cell in r²SCAN (our DFT code). The gap with vibrations is from one snapshot, so its difference from the gap at rest is noisy. A gap is at Γ. It passes over one filled level for every 20 anions, and up to as many empty ones that are spread over fewer than ten atoms. The optical permittivity is from r²SCAN in VASP.", "check_against_measurements": {"summary": "This method failed its check, against internal photoemission from one group on 12 channels and photoemission from seven groups on silicon. Between channels, a change in the insulator's conduction edge over the channel's valence edge was 0.68 eV off (root mean square), where 0.5 was allowed and predicting no change gives 0.70. A change of insulator was 0.69 eV off for electrons, against 0.64, and 0.87 for holes, against 0.92. Without silica, both were about twice as far off as predicting no change. Against internal photoemission, the conduction edges of insulators other than silica lay 0.5 eV too low on silicon, on average, and 0.5 eV too high on germanium. Barriers for holes were 0.7 eV too high on average, and Al₂O₃'s and HfO₂'s on silicon 0.9 to 2.3 eV too high. Nine of the alloy channels weren't compared, SiGe among them. The channel's gap, which the barrier for electrons subtracts, is unchecked, as are the density, the permittivity and the bonds.", "properties": {}}, "caveats": ["By our own rule, a cell is partly crystallised if its cations' strongest Bragg peak is over half a perfect crystal's. Glassy ones have 0.15 to 0.4 of it, and some lie between.", "The hybrid's gaps of these glasses can miss those of real films by about 2 eV either way. Silica's is 9.9 eV against a measured 8.9 (Afanas'ev and Stesmans, 2000)."], "quench_ps": 13.8, "partly_crystallised": false, "density_g_cm3": 2.552, "optical_permittivity_zz": 2.686, "gap_ev": {"r2scan": 3.726, "hse06": 4.667, "dielectric_dependent_pbe0": 6.54, "dielectric_dependent_pbe0_with_vibrations": 6.235}, "cations": {"Al": {"anions_around": 4.125, "median_bond_angstrom": 1.811}, "Si": {"anions_around": 3.917, "median_bond_angstrom": 1.643}}, "largest_force_left_ev_angstrom": 0.037, "structure_from_learned_potential": {"lattice_angstrom": [[11.796, 0.0, 0.0], [0.0, 11.796, 0.0], [0.0, 0.0, 11.796]], "sites_fractional": [["O", 0.4593, 0.8343, 0.3514], ["O", 0.2874, 0.6723, 0.2681], ["O", 0.5107, 0.3202, 0.7855], ["N", 0.5687, 0.9991, 0.1221], ["Al", 0.4828, 0.39, 0.4273], ["O", 0.7578, 0.2573, 0.7918], ["Al", 0.1058, 0.3994, 0.7545], ["O", 0.9678, 0.9706, 0.6223], ["Al", 0.9752, 0.2445, 0.1757], ["O", 0.3456, 0.4612, 0.4714], ["O", 0.5774, 0.2681, 0.4043], ["O", 0.9097, 0.7779, 0.5234], ["Si", 0.5607, 0.1268, 0.072], ["N", 0.1648, 0.114, 0.613], ["Al", 0.9822, 0.8316, 0.6597], ["O", 0.3811, 0.8606, 0.1141], ["Al", 0.7645, 0.3254, 0.0428], ["Al", 0.8533, 0.2947, 0.6866], ["Al", 0.273, 0.1949, 0.6899], ["Al", 0.1453, 0.4109, 0.041], ["Si", 0.3656, 0.6895, 0.7684], ["O", 0.9749, 0.9528, 0.9889], ["Si", 0.8372, 0.4306, 0.452], ["Si", 0.8325, 0.0692, 0.2947], ["O", 0.1596, 0.0732, 0.3888], ["Al", 0.2463, 0.3737, 0.4031], ["Si", 0.7203, 0.1496, 0.8644], ["O", 0.5473, 0.7518, 0.0053], ["Al", 0.2917, 0.5385, 0.587], ["O", 0.1453, 0.2551, 0.7672], ["O", 0.3663, 0.2896, 0.3611], ["Si", 0.354, 0.1649, 0.3039], ["O", 0.7775, 0.6632, 0.664], ["N", 0.8939, 0.8145, 0.7859], ["O", 0.5346, 0.2099, 0.1904], ["O", 0.1459, 0.2831, 0.4534], ["Si", 0.9302, 0.8459, 0.3942], ["Al", 0.2461, 0.8049, 0.5885], ["O", 0.0603, 0.1362, 0.103], ["O", 0.4159, 0.9352, 0.8807], ["O", 0.5243, 0.4516, 0.2865], ["O", 0.0963, 0.0365, 0.8218], ["Si", 0.2515, 0.9139, 0.107], ["Si", 0.827, 0.6882, 0.7902], ["N", 0.4556, 0.0748, 0.3554], ["O", 0.5353, 0.4078, 0.568], ["O", 0.9713, 0.1463, 0.4941], ["N", 0.7083, 0.1173, 0.354], ["O", 0.0399, 0.378, 0.1519], ["O", 0.3484, 0.7012, 0.899], ["N", 0.2732, 0.1632, 0.1991], ["Al", 0.0287, 0.4749, 0.2701], ["Si", 0.6701, 0.4819, 0.2618], ["O", 0.0719, 0.4466, 0.9065], ["O", 0.8269, 0.071, 0.9059], ["N", 0.8232, 0.015, 0.1639], ["O", 0.9447, 0.1662, 0.7003], ["O", 0.177, 0.4731, 0.6539], ["N", 0.2458, 0.0385, 0.0119], ["Si", 0.4794, 0.891, 0.7298], ["N", 0.6487, 0.2107, 0.9818], ["Si", 0.1995, 0.5803, 0.2186], ["Al", 0.729, 0.7296, 0.3039], ["Si", 0.1968, 0.1645, 0.084], ["O", 0.718, 0.4507, 0.3853], ["Si", 0.5788, 0.1559, 0.3219], ["O", 0.0651, 0.6106, 0.2228], ["N", 0.5179, 0.9729, 0.6147], ["Al", 0.5114, 0.8859, 0.2145], ["O", 0.2055, 0.2791, 0.011], ["O", 0.9326, 0.4115, 0.3546], ["N", 0.7555, 0.086, 0.5867], ["O", 0.5763, 0.821, 0.7963], ["N", 0.3692, 0.8078, 0.691], ["O", 0.919, 0.5936, 0.8322], ["O", 0.3331, 0.12, 0.8003], ["Si", 0.6476, 0.7798, 0.917], ["O", 0.9222, 0.1741, 0.2895], ["Al", 0.5339, 0.3669, 0.1567], ["Al", 0.8589, 0.9133, 0.898], ["Al", 0.7111, 0.9243, 0.1177], ["Si", 0.3583, 0.0594, 0.9156], ["O", 0.6926, 0.6098, 0.2307], ["N", 0.8088, 0.3238, 0.5434], ["O", 0.6523, 0.834, 0.2285], ["Al", 0.7075, 0.2162, 0.4899], ["Si", 0.1768, 0.9392, 0.3702], ["O", 0.1219, 0.7917, 0.6585], ["Al", 0.1136, 0.9561, 0.9426], ["O", 0.2283, 0.519, 0.0995], ["N", 0.6863, 0.3907, 0.1544], ["Al", 0.3341, 0.7467, 0.3856], ["O", 0.5817, 0.1977, 0.609], ["O", 0.0677, 0.8598, 0.3912], ["O", 0.9504, 0.3934, 0.7506], ["Al", 0.4173, 0.8056, 0.9762], ["Si", 0.9328, 0.4658, 0.8732], ["O", 0.8735, 0.7657, 0.3028], ["Al", 0.9055, 0.077, 0.0496], ["O", 0.7164, 0.6706, 0.8707], ["N", 0.736, 0.8703, 0.9762], ["Si", 0.8962, 0.0768, 0.5861], ["O", 0.839, 0.4206, 0.9553], ["O", 0.4492, 0.146, 0.9803], ["Si", 0.4999, 0.3071, 0.6507], ["O", 0.8727, 0.5539, 0.5051], ["Si", 0.8089, 0.6719, 0.5324], ["O", 0.2104, 0.9254, 0.2354], ["O", 0.4649, 0.3737, 0.031], ["O", 0.6336, 0.0683, 0.789], ["Al", 0.4372, 0.9522, 0.4586], ["N", 0.2837, 0.8902, 0.458], ["O", 0.8744, 0.2281, 0.0668], ["Si", 0.0785, 0.1306, 0.7275], ["Al", 0.5103, 0.2886, 0.9248], ["O", 0.2868, 0.6752, 0.5135], ["O", 0.3707, 0.272, 0.6197], ["O", 0.181, 0.8411, 0.0156], ["Si", 0.108, 0.1572, 0.4875], ["O", 0.1804, 0.4683, 0.3114], ["O", 0.3729, 0.5726, 0.7086], ["O", 0.8761, 0.9718, 0.3904], ["O", 0.7083, 0.7095, 0.4507], ["Si", 0.6272, 0.0707, 0.6491]]}, "structure_after_r2scan": {"lattice_angstrom": [[11.802, -0.159, 0.025], [-0.159, 11.967, 0.229], [0.025, 0.229, 11.549]], "sites_fractional": [["O", 0.454, 0.841, 0.3534], ["O", 0.2882, 0.6787, 0.2616], ["O", 0.5118, 0.317, 0.7814], ["N", 0.5692, 0.9993, 0.1322], ["Al", 0.4914, 0.3944, 0.4197], ["O", 0.7604, 0.256, 0.795], ["Al", 0.1104, 0.3958, 0.753], ["O", 0.964, 0.972, 0.6261], ["Al", 0.9798, 0.2431, 0.17], ["O", 0.3548, 0.4645, 0.4654], ["O", 0.5841, 0.2733, 0.4005], ["O", 0.8979, 0.7795, 0.53], ["Si", 0.5588, 0.1242, 0.0772], ["N", 0.1637, 0.12, 0.6091], ["Al", 0.9762, 0.8329, 0.664], ["O", 0.3772, 0.8631, 0.1152], ["Al", 0.7691, 0.3207, 0.04], ["Al", 0.858, 0.2938, 0.6886], ["Al", 0.2737, 0.198, 0.6842], ["Al", 0.1531, 0.4122, 0.0389], ["Si", 0.3687, 0.6838, 0.7703], ["O", 0.9725, 0.9514, 0.9934], ["Si", 0.8391, 0.4371, 0.4562], ["Si", 0.831, 0.0716, 0.2978], ["O", 0.1426, 0.0674, 0.3854], ["Al", 0.255, 0.3764, 0.3976], ["Si", 0.72, 0.1465, 0.8679], ["O", 0.5385, 0.7539, 0.0214], ["Al", 0.2984, 0.5383, 0.581], ["O", 0.1476, 0.2533, 0.7672], ["O", 0.3737, 0.3008, 0.345], ["Si", 0.3624, 0.1737, 0.299], ["O", 0.7635, 0.663, 0.6728], ["N", 0.887, 0.8132, 0.7931], ["O", 0.5315, 0.2093, 0.192], ["O", 0.1527, 0.278, 0.4344], ["Si", 0.9236, 0.8488, 0.3984], ["Al", 0.2397, 0.7998, 0.5906], ["O", 0.0615, 0.1358, 0.1015], ["O", 0.41, 0.9342, 0.8801], ["O", 0.5345, 0.4572, 0.2766], ["O", 0.0966, 0.0341, 0.8197], ["Si", 0.2493, 0.9147, 0.108], ["Si", 0.8189, 0.6875, 0.7989], ["N", 0.453, 0.0856, 0.3676], ["O", 0.5442, 0.4083, 0.5621], ["O", 0.9686, 0.1513, 0.4948], ["N", 0.7086, 0.1196, 0.3577], ["O", 0.0462, 0.3763, 0.1516], ["O", 0.35, 0.6919, 0.9037], ["N", 0.2745, 0.1548, 0.2005], ["Al", 0.0354, 0.4737, 0.267], ["Si", 0.6812, 0.4831, 0.2521], ["O", 0.0776, 0.4493, 0.9019], ["O", 0.8259, 0.0683, 0.9069], ["N", 0.8227, 0.0163, 0.1673], ["O", 0.9454, 0.1662, 0.7036], ["O", 0.1839, 0.4659, 0.646], ["N", 0.2435, 0.0391, 0.0108], ["Si", 0.4722, 0.8892, 0.7351], ["N", 0.6501, 0.2069, 0.9853], ["Si", 0.2042, 0.584, 0.2106], ["Al", 0.7302, 0.7233, 0.2999], ["Si", 0.199, 0.1638, 0.0831], ["O", 0.7246, 0.4564, 0.3814], ["Si", 0.5797, 0.1579, 0.3282], ["O", 0.0694, 0.6077, 0.2095], ["N", 0.5139, 0.9739, 0.6183], ["Al", 0.5101, 0.8757, 0.2107], ["O", 0.2094, 0.2818, 0.0106], ["O", 0.9398, 0.4232, 0.3636], ["N", 0.7543, 0.0872, 0.5927], ["O", 0.565, 0.8148, 0.8051], ["N", 0.3641, 0.804, 0.6929], ["O", 0.9151, 0.5938, 0.8275], ["O", 0.3363, 0.1214, 0.7949], ["Si", 0.6409, 0.7779, 0.929], ["O", 0.9207, 0.1774, 0.2884], ["Al", 0.541, 0.3673, 0.1532], ["Al", 0.8552, 0.9118, 0.903], ["Al", 0.7095, 0.9261, 0.1235], ["Si", 0.3573, 0.0581, 0.9133], ["O", 0.7087, 0.6095, 0.2159], ["N", 0.8093, 0.3258, 0.5453], ["O", 0.6489, 0.8264, 0.2303], ["Al", 0.7103, 0.2186, 0.4914], ["Si", 0.1693, 0.9388, 0.3728], ["O", 0.1135, 0.7901, 0.6597], ["Al", 0.11, 0.9531, 0.9433], ["O", 0.2362, 0.5215, 0.0932], ["N", 0.6941, 0.387, 0.1517], ["Al", 0.327, 0.7532, 0.3825], ["O", 0.5832, 0.1972, 0.6083], ["O", 0.061, 0.8564, 0.3976], ["O", 0.9558, 0.3946, 0.747], ["Al", 0.4091, 0.8012, 0.9793], ["Si", 0.9379, 0.4678, 0.8678], ["O", 0.8705, 0.7728, 0.303], ["Al", 0.9083, 0.0763, 0.049], ["O", 0.7105, 0.671, 0.8866], ["N", 0.7293, 0.8715, 0.9815], ["Si", 0.8942, 0.0775, 0.5896], ["O", 0.8443, 0.4191, 0.9525], ["O", 0.4494, 0.141, 0.981], ["Si", 0.5039, 0.3054, 0.6446], ["O", 0.8683, 0.556, 0.5176], ["Si", 0.8008, 0.669, 0.5391], ["O", 0.2024, 0.9216, 0.2361], ["O", 0.4698, 0.3688, 0.0269], ["O", 0.6287, 0.0688, 0.7957], ["Al", 0.4314, 0.9554, 0.461], ["N", 0.2777, 0.8915, 0.4594], ["O", 0.8793, 0.226, 0.0598], ["Si", 0.079, 0.1319, 0.7261], ["Al", 0.5137, 0.2843, 0.9234], ["O", 0.2824, 0.6759, 0.5122], ["O", 0.3744, 0.2729, 0.6091], ["O", 0.1823, 0.841, 0.0143], ["Si", 0.1054, 0.1571, 0.4799], ["O", 0.186, 0.4738, 0.3094], ["O", 0.3763, 0.5718, 0.7075], ["O", 0.8736, 0.9737, 0.3968], ["O", 0.7031, 0.6974, 0.4489], ["Si", 0.6238, 0.0703, 0.6527]]}, "run_times": ["r²SCAN and HSE06 on the channel's crystal in our DFT code (8 atoms): 322 s on 16 vCPUs (Intel Xeon).", "melt, quench and vibrations of the glass with PET-MAD, 6 runs (124 atoms): 2,225 to 3,241 s each on 4 vCPUs (AMD EPYC).", "r²SCAN relaxation of the glass in our DFT code, 6 runs (124 atoms): 115 to 308 s each on 16 vCPUs (AMD EPYC, Intel Xeon).", "levels of the glass in our DFT code, once with HSE06 and twice with dielectric-dependent PBE0, 6 runs (124 atoms): 202 to 381 s each on 16 vCPUs (AMD EPYC, Intel Xeon).", "melt and quench of the insulator on the channel with PET-MAD, 10 runs (270 atoms): 601 to 1,486 s each on 16 vCPUs (AMD EPYC, Intel Xeon).", "r²SCAN relaxation of the stack in our DFT code, 10 runs (270 atoms): 194 to 520 s each on 16 vCPUs (AMD EPYC, Intel Xeon)."]}